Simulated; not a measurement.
{"formula": "PtRhSbO6", "space_group": "P-31c", "property": "effective masses", "method": {"name": "r²SCAN without spin–orbit coupling or phonons, as the bare bands' conductivity masses, averaged over each edge's carriers at 300 K", "program": "The DFT code and BoltzTraP2 26.3.1", "known_error": "We have no test on the edges of a gap that may lie between d levels, whose masses depend strongly on the functional."}, "notes": ["A carrier's mass is the harmonic mean over directions.", "The distance to the next band is the least at one k-point, among the states within 0.1 eV of the edge.", "Coordinates of k are in the reciprocal axes of the conventional cell."], "caution": "Some of these results are doubtful; see the notes after them.", "values": {"electron_mass_mₑ": 1.3, "electron_masses_by_direction_mₑ": {"in the ab plane": 1.4, "along c": 1.1}, "electron_density_of_states_mass_mₑ": 5.7, "effective_density_of_conduction_states_at_300_K_per_cm3": 3.4e+20, "conduction_bottom_at": "near k = (0.4, 0.19, 0.41)", "distance_to_the_next_conduction_band_eV": 0.0, "hole_mass_mₑ": 2.4, "hole_masses_by_direction_mₑ": {"in the ab plane": 2.3, "along c": 2.5}, "hole_density_of_states_mass_mₑ": 3.6, "effective_density_of_valence_states_at_300_K_per_cm3": 1.7e+20, "valence_top_at": "near k = (0.67, −0.33, 0.44)", "distance_to_the_next_valence_band_eV": 0.07}, "structure": {"cell": {"a": 5.143, "c": 8.589}, "sites": [["Pt", "2c", "1/3", "2/3", 0.25], ["Rh", "2b", 0, 0, 0], ["Sb", "2d", "2/3", "1/3", 0.25], ["O", "12i", 0.0029, 0.3452, 0.6256]], "relaxed_in": "r²SCAN", "starting_structure": "a calculated one from the Alexandria database"}, "ground_state": {"method": "r²SCAN", "program": "dft", "energy_above_hull_meV_per_atom": 89, "magnetic_order": "none"}, "notes_on_the_results": {"notes": ["The gap of these bands, 0.80 eV, is well under HSE06's with spin–orbit coupling, 2.25, but HSE06 can overstate the gaps of such compounds, so either may be the nearer.", "The remaining notes are on the crystal's structure and ground state.", "In our tests on compounds of Rh, Ir, Pd, Pt or Au with oxygen or a halogen, so narrow a gap in r²SCAN was typically 45 to 65% narrower than HSE06's, which may itself be too wide."]}, "run_times": {"this_property": ["r²SCAN single point with band energies, 2 runs (18 atoms, 144 k-points): 11 s (bands at 2 k-points) and 16 s (bands at 40 k-points) on 4 vCPUs (AMD EPYC).", "r²SCAN single point with band energies, 4 runs (18 atoms, 144 k-points): from 11 s (bands at 253 k-points) to 22 s (bands at 320 k-points) on 16 vCPUs (AMD EPYC), summing to 65 s.", "BoltzTraP2, band interpolation and Boltzmann transport (18 atoms, 6 bands, 495 irreducible k-points): 5 s on 4 vCPUs (AMD EPYC).", "Together these used 19 vCPU-minutes."]}}